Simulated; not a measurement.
{"formula": "Ba2Ni", "space_group": "P6_3mc", "property": "electric field gradients and quadrupole couplings", "method": {"name": "r²SCAN+rVV10", "program": "our DFT code", "known_error": "In our tests on 74 crystals, 83 quadrupole couplings of various elements lay typically 10% from the measured ones, and within 25% four times in five, though small ones can be far off."}, "notes": ["The gradients are for atoms at rest. Vzz is the tensor's principal value of largest size. A coupling is the size of eQVzz/h, for the isotope's tabulated quadrupole moment Q (Stone, IAEA, INDC(NDS)-0833, 2021). A site's number counts its element's sites in the structure's order.", "The gradient at Ni is less sure than the known error says. In our repeats of gradients over 0.3 × 10²¹ V/m² that passed our other checks, our DFT code's and VASP's sizes differed by over a quarter at 17 of 48 sites of Ni and 12 of 44 of Ir, against 4% of all others."], "caution": "Some of these results are doubtful; see the notes after them.", "values": {"sites": {"Ba1": {"Vzz_1e21_V_per_m2": 1.46, "asymmetry": 0.0, "Vzz_axis": "along c", "isotope": "137Ba", "quadrupole_coupling_size_MHz": 8.33, "highest_NQR_line_MHz": 4.17}, "Ba2": {"Vzz_1e21_V_per_m2": 0.7, "asymmetry": 0.0, "Vzz_axis": "along c", "isotope": "137Ba", "quadrupole_coupling_size_MHz": 4.02, "highest_NQR_line_MHz": 2.01}, "Ni": {"Vzz_1e21_V_per_m2": -0.2, "asymmetry": 0.0, "isotope": "61Ni", "quadrupole_coupling_size_MHz": 0.79, "highest_NQR_line_MHz": 0.395}}}, "structure": {"cell": {"a": 4.441, "c": 14.592}, "sites": [["Ba", "2a", 0, 0, 0], ["Ba", "2b", "1/3", "2/3", 0.2268], ["Ni", "2b", "1/3", "2/3", 0.6133]], "relaxed_in": "r²SCAN+rVV10", "starting_structure": "a calculated one from the Open Quantum Materials Database"}, "ground_state": {"method": "r²SCAN+rVV10", "program": "our DFT code", "energy_above_hull_meV_per_atom": 111, "magnetic_order": "none"}, "notes_on_the_results": {"notes": ["At Ni, a coarser mesh of k-points may change the gradient by up to a quarter, or by 0.04 × 10²¹ V/m² where it is small.", "The remaining notes are on the crystal's structure and ground state.", "Another structure of this formula, one from Alexandria in space group C2/m, lies 69 meV per atom below the crystal."]}, "run_times": {"this_property": ["Our DFT code, r²SCAN+rVV10 single point with electric field gradients (6 atoms, 2,166 k-points): 11 s on 16 vCPUs (AMD EPYC).", "Our DFT code, r²SCAN+rVV10 single point with electric field gradients (6 atoms, 980 k-points): 77 s on 4 vCPUs (Intel Xeon).", "Together these used 8.1 vCPU-minutes."]}}